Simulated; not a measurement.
{"property": "core-level binding energies and their shifts (XPS)", "surface": "hydroxylated monoclinic ZrO₂(-111), with 4.5 bridging OH per nm²", "species": "HexSH (hexanethiol), adsorbed whole. Its S is bonded to 1 Zr of the surface. It donates 1 hydrogen bond.", "structure_from": "r²SCAN+rVV10 in our DFT code relaxed it, after a search with a learned potential. It's the lowest structure found in which the adsorbate stays whole, but the search also met a lower product of a reaction. In that functional it lies at -1.24 eV from the clean slab and the free adsorbate.", "series": ["Core levels after adsorption of H2S and the thiols, RSH, on hydroxylated monoclinic ZrO₂(-111), with 4.5 bridging OH per nm², changing the group R", "Core levels after adsorption of HexSH on hydroxylated crystalline oxides, changing the oxide"], "slab": "The slab was cut from the bulk crystal, with 3 trilayers, of which the lowest is held. Water was split on it, at places that were sought with the learned potential PET-MAD and ranked in r²SCAN+rVV10. Its back has the same ending, which is held too. Here its cell has 26 H, 78 O, 36 Zr, 6 C and S in all, on 1.33 nm², which makes 0.75 of the added species per nm². Every OH bridges two Zr, whereas half of those on the like face of HfO₂ are terminal, so the two differ in their sites as well as their cation.", "definition": "A binding energy is the energy that takes one electron out of that atom's core shell, with the other electrons relaxed and the nuclei held, as in the main line of an X-ray photoelectron spectrum (XPS). It counts from the clean face's vacuum level, with the substrate's own lines held where they are on the clean face, as spectra are aligned in practice. A measured spectrum counts from the sample's Fermi level, and so lies several eV lower, so it's the distances between the lines here, the substrate's included, that compare with one. A shift is this line less the other, so that a positive one is a higher binding energy. Its initial-state part is the change in the depth of the shell's Kohn–Sham level without a hole, and its final-state part is the rest, which is negative where the hole is better screened. Satellites, multiplets and vibrations are left out.", "method": "Plane-wave PAW DFT in VASP 6.6.1, in r²SCAN, HSE06 and PBEsol, all on that one structure, with a cutoff of 450 eV, real-space projectors, Gaussian smearing of 0.05 eV, the Γ point, and the Coulomb kernel cut off across the vacuum. The PAW files are H, O, Zr_sv, C and S_GW. Each energy is the difference of two self-consistent total energies, with and without the hole (ΔSCF). The hole is spherical and has no spin, and the rest of the core is frozen. The runs have no spin. The electron leaves the slab. Our own classical correction turns the thin slab, with a hole in every cell, into a thick solid with one hole. It treats the hole as a charge in a layered dielectric (after Komsa and Pasquarello, Phys. Rev. Lett. 110, 095505, 2013), whose permittivity is the slab's own answer to a field in r²SCAN. With a hole the bands' fillings are held, with few or no empty bands, so VASP's warnings of too few bands and of their order are expected. The energy is minimised until a step gains under 3 meV, or for at most 16 steps (twice, if those still gain over 30), in PBEsol from the ground state's orbitals, and then in each other functional from the last one's. That aims at the state which grows out of the ground state, though where the hole pulls an empty level down, electrons can drift into it. Charges are Bader's, from critic2, and count the hole's own. They're only a rough guide to a shift, since a hole makes its atom's basin swell, and the border between two atoms of one element moves easily. So a species' gain of Bader electrons overstates what the hole draws from the slab, most of all where its atom is bonded to the surface. A bond here is a distance within about 0.4 Å of the sum of two covalent radii.", "scale": "The calculation gives only differences, so each functional is made to match one measured line of each element, which no shift depends on: S 2p3/2 at 170.2 eV in H2S gas (as given by Jolly, 1980); C 1s at 290.84 eV in CH4 gas (as given by Wang and Chong, 2025); Zr 3d5/2 at 178.8 eV from the Fermi level in zirconium (as given by the X-Ray Data Booklet), with HSE06 made to match r²SCAN on ZrCl4 gas instead; O 1s at 539.9 eV in H2O gas (as given by Ozaki et al., 2016). ", "known_errors": "Our lab check was on OH, water and small molecules on oxides, half of them on TiO₂. r²SCAN missed 14 measured shifts between two lines of one element in one sample by 0.30 eV on average, or 11% of their mean size (HSE06 by 0.31 eV and PBEsol by 0.29 eV), and by 1.1 at most, and had the right sign in 14 of the 14 of 0.2 eV or more. It missed 4 distances between lines of unlike elements by 0.34 eV on average, or 0.16% (HSE06 by 0.26 eV and PBEsol by 0.53 eV), and by 0.5 at most. That met our own marks. It had no case like this one, with such a species on this sort of substrate, so these values' errors may be larger. A transition metal's own line in a compound is less sure: r²SCAN missed 6 measured shifts of Ti, Cr, Fe and Co between gases by 0.45 eV on average, or 18% (HSE06 by 0.30 eV). The scale of Zr is set in a metallic crystal, and carries over to other materials less well. On such scales r²SCAN's binding energies of gases were off from measurements by -0.1 to +0.1 eV for Sn, -1.2 to -0.3 eV for Ti, -1.1 to -0.3 eV for Cr, +0.3 to +0.4 eV for Fe and +0.2 to +0.9 eV for Co (at most 0.3%), and no other element was tested. A distance between such a line and another element's has that error too, and shifts between like compounds should be surer. On the molecules by which we chose the PAW files, r²SCAN's shifts differed on average from those of all-electron PySCF, whose whole core relaxes, by 0.29 eV for S (6%; 6 molecules; 0.05 eV in the final-state part alone), 0.05 eV for C (1%; 10 molecules; 0.03 eV in the final-state part alone), 0.05 eV for Zr (2%; 4 molecules; 0.05 eV in the final-state part alone) and 0.03 eV for O (2%; 8 molecules; 0.05 eV in the final-state part alone). In tests on a few insulators and semiconductors, a line moved by 0.03 eV on average and 0.16 at most with the holes twice as far apart, at the same coverage (21 holes, in PBEsol); by 0.03 eV on average and 0.10 at most with a thicker slab (9 holes, in PBEsol); by 0.01 eV on average and 0.08 at most with a finer k-mesh (15 holes, in PBEsol); by 0.03 eV on average and 0.13 at most with a cutoff of 600 eV and exact projectors (9 holes, in r²SCAN). Between our thin slabs of one compound, the distance of the substrate's own lines from each other varies by up to about 0.4 eV (0.7 in SrTiO₃). No shift of a surface species from a free molecule was checked against measurements, and such a one also has the error of the face's vacuum level. The lines are for this coverage, and include the field of the species in the other cells. In three PBEsol tests outside metals, a quarter of the coverage moved a line by 0.14 to 0.37 eV, or 14 to 27% of the species' change to the vacuum level. A line also depends on its structure: bonds 0.02 Å shorter moved one molecule's Hf 4f by 0.22 eV.", "substrate": {"about": "Its own lines are of a hole on one atom near the clean slab's middle, which is only 5 Å under its outermost atoms, moved by their initial-state shifts to the mean of that element's atoms there.", "binding_energy_eV": {"Zr 3d5/2": {"r²SCAN": 186.1, "HSE06": 186.12, "PBEsol": 185.78}, "O 1s": {"r²SCAN": 534.66, "HSE06": 534.63, "PBEsol": 534.83}}, "standard_deviation_of_those_atoms'_levels_in_r²SCAN_eV": {"Zr": 0.05, "O": 0.22}, "electronic_permittivity_in_the_slab's_middle_in_r²SCAN": 4.9, "change_of_the_vacuum_level_from_the_clean_face's_in_r²SCAN_eV": -0.31}, "lines": [{"line": "S 2p3/2", "atom": "S1", "which_is": "S in HexSH, bonded to H and C, and to Zr of the surface", "atoms_like_it_with_itself": 1, "bond_lengths_ang": {"H": [1.35], "C": [1.83], "surface Zr": [2.91]}, "hydrogen_bonds": ["donated to O, 2.26 Å from the H"], "height_over_the_clean_face's_outermost_heavy_atom_ang": 1.3, "binding_energy_eV": {"r²SCAN": 168.28, "HSE06": 168.35, "PBEsol": 168.25}, "in_r²SCAN": {"bader_charge_without_and_with_the_hole_e": [-0.11, -0.1], "species'_gain_of_bader_electrons_with_the_hole": 0.16, "correction_for_the_hole's_images_already_included_eV": 2.67}}, {"line": "C 1s", "atom": "C2", "which_is": "C in HexSH, bonded to 2 H, C and S", "atoms_like_it_with_itself": 1, "bond_lengths_ang": {"H": [1.09, 1.09], "C": [1.52], "S": [1.83]}, "height_over_the_clean_face's_outermost_heavy_atom_ang": 1.9, "binding_energy_eV": {"r²SCAN": 290.3, "HSE06": 290.36, "PBEsol": 290.27}, "in_r²SCAN": {"bader_charge_without_and_with_the_hole_e": [-0.1, -1.1], "species'_gain_of_bader_electrons_with_the_hole": 0.14, "correction_for_the_hole's_images_already_included_eV": 2.75}}, {"line": "C 1s", "atom": "C3", "which_is": "C in HexSH, bonded to 3 H and C", "atoms_like_it_with_itself": 1, "bond_lengths_ang": {"H": [1.09, 1.1, 1.1], "C": [1.53]}, "height_over_the_clean_face's_outermost_heavy_atom_ang": 1.7, "binding_energy_eV": {"r²SCAN": 289.51, "HSE06": 289.54, "PBEsol": 289.47}, "in_r²SCAN": {"bader_charge_without_and_with_the_hole_e": [-0.01, -1.14], "species'_gain_of_bader_electrons_with_the_hole": 0.08, "correction_for_the_hole's_images_already_included_eV": 2.76}}, {"line": "C 1s", "atom": "C4", "which_is": "C in HexSH, bonded to 2 H and 2 C", "atoms_like_it_with_itself": 4, "bond_lengths_ang": {"H": [1.1, 1.1], "C": [1.52, 1.53]}, "height_over_the_clean_face's_outermost_heavy_atom_ang": 2.9, "binding_energy_eV": {"r²SCAN": 289.8, "HSE06": 289.83, "PBEsol": 289.8}, "in_r²SCAN": {"bader_charge_without_and_with_the_hole_e": [0.07, -1.07], "species'_gain_of_bader_electrons_with_the_hole": 0.08, "range_of_the_like_atoms'_initial-state_shifts_from_this_one_eV": [-0.14, 0.34], "correction_for_the_hole's_images_already_included_eV": 2.92}}, {"line": "Zr 3d5/2", "atom": "Zr5", "which_is": "surface Zr bonded to 6 O, and to S of the species", "atoms_like_it_with_itself": 1, "bond_lengths_ang": {"O": [2.03, 2.05, 2.1, 2.11, 2.22, 2.32], "species S": [2.91]}, "height_over_the_clean_face's_outermost_heavy_atom_ang": -1.6, "binding_energy_eV": {"r²SCAN": 185.82, "HSE06": 185.83, "PBEsol": 185.51}, "shifts": [{"from": "the substrate's own line", "eV": {"r²SCAN": -0.29, "HSE06": -0.29, "PBEsol": -0.27}, "initial-state_part_in_r²SCAN_eV": -0.33, "final-state_part_in_r²SCAN_eV": 0.04}], "in_r²SCAN": {"bader_charge_without_and_with_the_hole_e": [2.62, 2.66], "correction_for_the_hole's_images_already_included_eV": 2.33}}], "agreement_of_the_functionals": {"shifts_whose_sign_they_agree_on": 1, "shifts_whose_sign_they_disagree_on": 0, "their_mean_span": "0.02 eV, or 8% of the shifts' mean size"}, "clean_face's_top_atoms'_binding_energies_in_r²SCAN_eV": ["Zr bonded to 7 O, 1.2 Å deep: 186.55", "Zr bonded to 6 O, 1.7 Å deep: 185.88", "Zr bonded to 7 O, 2.0 Å deep: 186.24"], "structure": {"about": "In Å, with z along the outward normal. The atoms with lines are numbered, and the rest of the species and the slab's nearest atoms follow.", "cell_ang": [[11.97, 0.0, 0.0], [-4.981, 11.115, 0.0], [0.0, 0.0, 25.0]], "atoms": ["S1 0.00 0.00 0.00", "C2 1.03 -1.38 0.62", "C3 5.81 -4.05 0.41", "C4 4.96 -3.52 1.56", "Zr5 -0.34 -0.39 -2.86", "C 3.77 -2.72 1.06", "C 2.89 -2.15 2.17", "C 2.00 -0.98 1.72", "H 6.70 -4.59 0.76", "H 6.16 -3.22 -0.22", "H 5.23 -4.76 -0.19", "H 5.57 -2.88 2.21", "H 4.62 -4.36 2.18", "H 4.13 -1.91 0.42", "H 3.17 -3.37 0.39", "H 3.54 -1.78 2.97", "H 2.27 -2.94 2.61", "H 2.64 -0.18 1.35", "H 1.44 -0.58 2.57", "H 1.55 -1.80 -0.24", "H 0.31 -2.12 0.98", "H 0.98 0.90 -0.27", "O -0.39 -0.78 -4.85", "O -0.74 1.60 -2.58", "O 1.65 0.24 -3.08", "O -1.62 -1.93 -2.21", "O 0.92 -2.18 -2.49", "O 1.77 2.60 -1.53", "H 1.63 -4.14 -1.06", "O 3.71 -0.47 -1.31", "O -2.49 0.09 -3.59", "H 3.29 0.32 -0.96", "O -7.94 -5.59 -2.20", "H 2.28 3.26 -1.05", "Zr -6.66 -4.09 -2.92", "O -4.55 -1.09 -1.54", "H -3.09 -3.49 -0.89", "O -7.08 -2.13 -2.51", "O -5.42 -5.88 -2.46", "O -4.67 -3.48 -3.04", "Zr 2.83 -1.56 -3.02", "O 1.11 -4.79 -1.55", "O -2.63 -4.25 -1.27", "H -4.04 -0.45 -1.04", "Zr -2.14 0.20 -5.71", "Zr -3.41 -1.88 -3.29"]}, "run_times": ["the ground state of a slab in VASP, in PBEsol and then r²SCAN and then HSE06, with its answer to a field (147 atoms): 3,524 s on 16 vCPUs (AMD EPYC).", "a core hole of a slab in VASP, in PBEsol and then r²SCAN and then HSE06, 5 runs (147 atoms): 1,703 to 2,784 s each on 16 vCPUs (AMD EPYC, Intel Xeon)."]}